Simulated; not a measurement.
{"formula": "CuZn", "space_group": "Pm-3m", "property": "sound speeds, the Debye temperature, and rough estimates of the thermal conductivity", "method": {"name": "Christoffel's equation for sound, starting from the crystal as relaxed in r²SCAN", "program": "dft", "run_in": "r²SCAN", "by_quantity": ["Debye temperature, longitudinal speed of sound, transverse speed of sound: r²SCAN, from the elastic constants"], "in_general": "The elastic constants, from strained cells in the ground state's own method, give the speeds and the Debye temperature. Cahill's model gives the conductivity of a glass, and Slack's formula a rough one for the crystal, with no scattering calculated and the anharmonicity guessed from Poisson's ratio. In our test on 51 measured crystals, with r²SCAN's elastic constants, Slack's was typically off by a factor of 2.6, either way. The ground state's own program gives the stresses. Our own scripts fit the elastic constants to them, and apply the published formulas."}, "structure": {"cell": {"a": 2.919}, "sites": [["Cu", "1a", 0, 0, 0], ["Zn", "1b", 0.5, 0.5, 0.5]], "relaxed_in": "r²SCAN", "starting_structure": "a measured one from the Crystallography Open Database"}, "values": {"longitudinal_sound_speed_of_a_polycrystal_in_km/s": 4.69, "shear_sound_speed_of_a_polycrystal_in_km/s": 2.16, "Debye_mean_of_the_sound_speeds_in_km/s": 2.19, "highest_sound_speed_in_any_direction_in_km/s": 5.56, "lowest_sound_speed_in_any_direction_in_km/s": 0.97, "acoustic_impedance_of_a_polycrystal_in_MRayl": 40.4, "Debye_temperature_from_the_elastic_constants_in_K": 281, "least_lattice_thermal_conductivity_at_300_K_by_Cahill's_model_in_W/(m_K)": 0.85, "lattice_thermal_conductivity_at_300_K_by_Slack's_formula_in_W/(m_K)": null}, "notes_on_the_results": {"notes": ["Sound, from the elastic constants by the DFT code's r²SCAN: in a polycrystal 4.69 km/s lengthwise and 2.16 in shear, from a bulk modulus of 136 GPa, a shear modulus of 40.1 GPa and a density of 8.61 g/cm³. Its acoustic impedance is 40.4 MRayl.", "The three waves' speeds in km/s are 4.13, 3.37 and 3.37 along a. Over all directions they range from 0.97 to 5.56.", "Debye temperature: 281 K, from a mean speed of 2.19 km/s, which is over the single crystal's directions and weights the slowest waves most.", "Cahill's model gives 0.85 W/(m K) at 300 K for the conductivity that its lattice would have as a glass, which is roughly the least that it could have.", "In r²SCAN it is a metal, whose electrons carry and scatter heat, so Slack's estimate is left out."]}, "run_times": {"this_calculation": ["r²SCAN relaxation in a fixed cell for the elastic constants, 2 runs (2 atoms, 28×28×28 k-mesh, 1 step): 10 to 14 s each on 16 vCPUs (AMD EPYC)."]}}